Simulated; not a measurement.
{"film": "amorphous InGaZnO₄ of low density (5.24 g/cm³)", "defect": "an oxygen vacancy", "method": "Plane-wave PAW DFT in VASP 6.6.1, with the potentials In_d, Ga_d_GW, Zn, O and H, at 450 eV, in a periodic amorphous cell of about 72 metal atoms, made self-consistent at the one k-point (¼, ¼, ¼). Each run begins with a rough one in PBEsol, which in a charged cell gives a BRMIX warning, as it starts from neutral atoms. Every run is a single point at a structure that r²SCAN relaxed in our DFT code, in a cell that a learned potential had quenched. A defect's structure is a minimum from a search about one site. It needn't be the lowest there, nor its charge the stable one. The cell has one defect for about 100 O, and a uniform background cancels any charge. Its O are matched to the perfect film's by the least movement, which also names any vacant site, and a distance from the defect is from the nearest of that site and its H. r²SCAN and LAK are meta-GGAs, and HSE06 is a screened hybrid. A shift is a core electron's binding energy, as XPS sees it, less its element's mean in the perfect cell. An initial-state shift has no hole, and is that of the depth of r²SCAN's 1s level, for the metals too. A shift with the hole comes from the cost in total energy of taking an electron from one atom's O 1s, In 3d, Ga 2p or Zn 2p shell and out of the cell, while the valence electrons relax, without spin, and the atoms and the other core electrons are held. That cost less the 1s level's depth is set against its mean over eight O, or two atoms of that metal, drawn at random from the perfect cell, and the difference is added to the initial-state shift. A defect's cell is aligned with the perfect one on the levels of the half of the atoms that lie furthest from the defect. The atoms described are any hydroxyl's O, the nearest metal to any H on metal and, where electrons are trapped, the nearby metal or pair of metals whose spheres gain most s electrons in r²SCAN. Beside an H, those must also match the metals that hold the electrons in our DFT code. If that leaves no O or no metal, the most changed one is added, which is that within 4 Å whose 1s level the defect moves most, up or down. In, Ga and Zn count as bonded to O within 2.65, 2.35 and 2.5 Å, and to H within 2.45, 2.2 and 2.25, and H to O within 1.3.", "film's_making": "The film is modelled by 8 cubic, periodic and stoichiometric cells of 168 atoms, with no surface and no hydrogen of their own. A learned potential cooled each from a melt, at 10 K/ps from 1,900 to 700 K, in a swollen box that it then released, which left it less dense, with wider voids. r²SCAN relaxed the cells to zero pressure, though a cube keeps a shear stress of about 1 GPa, and aged them: it put a vacancy (neutral, and +2) or a proton at each O, or a hydride beside each metal atom, relaxed, undid that and relaxed again, and kept any form that was over 0.04 eV lower with no O–O or metal–metal bond. A wider search can still find lower ones. A sputtered or ALD film isn't made so, and its structure may differ.", "known_errors": "An initial-state shift can have the wrong sign beside a defect: in our first 450 or so defects, r²SCAN's hole added 0.4 to 1.0 eV at a hydroxyl, and took 0.3 to 1.0 eV from a metal with trapped electrons, 0.2 ± 0.1 from a hydride's metal and 0.1 ± 0.2 from an O beside a vacancy. Beside a charged defect that was alone, with no free carriers, the shifts would be roughly 0.2 eV higher for each positive charge and lower for each negative one, which can be 100% of them, and that isn't added. The few drawn atoms leave the zero of the shifts with a hole unsure by about 0.04 eV, or 8% of a shift of 0.5 eV. In five defects' cells, a cutoff of 600 eV or four k-points moved r²SCAN's shifts by at most 0.01 eV, or 2% of their mean size. Between gases, such shifts were within about 5% of those of PySCF with all electrons, though each metal had only two or three gases. No larger cell was tried, and no second code has repeated a film.", "lab_check": "Against hydroxyls' measured O 1s shifts in eight crystalline hydroxides and oxyhydroxides, r²SCAN's were 14% (0.16 eV) off on average, mostly too small, which passes our bar of 25%. LAK's and HSE06's were 12% off. In amorphous InGaZnO₄, ZnGa₂O₄ and ZnAl₂O₄, seven separations of O 1s from a metal's line, less the same in that metal's own oxide, were 92% (0.23 eV) off in r²SCAN, which misses that bar, though the sources themselves scatter by 0.1 to 0.3 eV. The shifts of metal–metal bonds in GaSe and InSe had the right sign and were 33% too small, but are too few for a test. No shift at a vacancy or a hydride was checked.", "series": "XPS shifts: oxygen vacancies in amorphous InGaZnO₄ of low density (5.24 g/cm³)", "cell": {"name": "cell 7, site 142", "atoms_with_no_defect": "In24 Ga24 Zn24 O96", "side_Å": 13.43, "film's_density_g/cm³": 5.24}, "charge": "0", "metals_about_the_vacant_site_in_the_perfect_film": "Ga2Zn2", "atoms_within_4_Å_of_the_defect_or_described_below,_by_their_numbers_in_this_cell,_xyz_in_Å": "the vacant site: 0.00 0.00 0.00; Ga 41: 0.52 -0.81 1.15; Ga 37: 1.17 0.73 -0.82; Zn 59: -0.84 2.27 0.67; O 166: 0.45 2.47 -0.65; O 129: 0.41 0.09 2.79; O 86: -0.70 -2.19 1.67; O 106: -2.51 1.50 0.19; O 163: 1.16 0.40 -2.69; O 78: 1.98 -2.00 1.16; O 91: 3.02 0.49 -0.55; Zn 58: -2.24 -1.14 -2.11; O 136: -1.96 0.64 -2.65; O 138: -2.73 -2.07 -0.61; Zn 64: 3.34 -1.46 -0.11; Ga 44: -2.85 1.81 -1.58; O 92: -2.38 -0.05 3.02; O 156: 2.71 -2.03 -1.92; O 141: -1.51 2.79 2.39; Ga 43: -1.75 -1.77 3.12", "atoms": [{"line": "O 1s of atom 106", "is": "the most changed O within 4 Å", "neighbours_(and_how_many_O_each_metal_has)": "Ga at 1.83 Å (4 O), Zn at 1.90 Å (3 O), In at 2.08 Å (6 O)", "from_the_defect_Å": 2.93, "in_the_perfect_film": "Ga at 1.88 Å (4 O), Zn at 1.95 Å (4 O), In at 2.13 Å (6 O), Zn at 2.16 Å (4 O)", "moved_from_there_Å": 0.17, "initial-state_shift_in_r²SCAN_eV": -0.5, "of_which_the_change_from_the_perfect_film_eV": -0.4, "shift_with_the_hole_eV": {"r²SCAN": -0.57, "LAK": -0.6, "HSE06": -0.61}}, {"line": "Ga 2p of atom 41", "is": "a metal with a share of the trapped electrons", "neighbours": "O at 1.87, 1.88 and 1.92 Å; nearest metal Ga at 2.57 Å", "from_the_defect_Å": 1.5, "in_the_perfect_film": "O at 1.82, 1.82, 1.85 and 1.86 Å; nearest metal Ga at 3.09 Å", "moved_from_there_Å": 0.39, "s_electrons_gained_in_r²SCAN": 0.08, "initial-state_shift_in_r²SCAN_eV": -0.05, "of_which_the_change_from_the_perfect_film_eV": -0.04, "shift_with_the_hole_eV": {"r²SCAN": -0.48, "LAK": -0.51, "HSE06": -0.53}}, {"line": "Ga 2p of atom 37", "is": "a metal with a share of the trapped electrons", "neighbours": "O at 1.88, 1.89 and 1.90 Å; nearest metal Ga at 2.57 Å", "from_the_defect_Å": 1.6, "in_the_perfect_film": "O at 1.83, 1.85, 1.85 and 1.90 Å; nearest metal Zn at 2.85 Å", "moved_from_there_Å": 0.34, "s_electrons_gained_in_r²SCAN": 0.07, "initial-state_shift_in_r²SCAN_eV": 0.06, "of_which_the_change_from_the_perfect_film_eV": -0.08, "shift_with_the_hole_eV": {"r²SCAN": -0.34, "LAK": -0.37, "HSE06": -0.38}}], "other_atoms_within_4_Å": {"columns": "the atom (and its neighbours), its distance from the defect in Å, its initial-state shift in r²SCAN, and the change in that from the perfect film, in eV", "rows": ["Zn 59 (3 O, was 4 O) 2.51 0.82 0.14", "O 166 (InGaZn) 2.59 0.01 -0.06", "O 129 (In2Ga) 2.82 -0.30 -0.26", "O 86 (InGa2) 2.84 0.24 -0.24", "O 163 (Ga2Zn) 2.96 0.25 -0.14", "O 78 (InGaZn) 3.04 -0.13 -0.39", "O 91 (InGaZn) 3.11 -0.27 -0.36", "Zn 58 (4 O) 3.29 0.31 0.27", "O 136 (GaZn2) 3.36 -0.37 0.14", "O 138 (InGaZn) 3.48 -0.45 -0.11", "Zn 64 (5 O) 3.65 -0.53 -0.20", "Ga 44 (4 O) 3.73 -0.50 -0.18", "O 92 (InGa2) 3.85 0.00 -0.18", "O 156 (InGaZn) 3.89 -0.36 -0.08", "O 141 (In2GaZn) 3.97 0.64 -0.15", "Ga 43 (4 O) 4.00 0.00 -0.07"]}, "initial-state_shifts_in_r²SCAN_of_the_cell's_95_O": {"mean_change_from_the_perfect_film_of_the_12_within_4_Å_eV": -0.19, "greatest_eV": {"here": 0.91, "at_the_same_sites_in_the_perfect_film": 0.86}, "number_over_+0.8_eV": {"here": 1, "at_the_same_sites_in_the_perfect_film": 1}}, "mean_seconds_for_one_hole_on_16_vCPUs,_with_the_last_two_starting_from_r²SCAN's_orbitals": {"the start in PBEsol": 252, "r²SCAN": 433, "LAK": 555, "HSE06": 2530}, "run_times": ["r²SCAN ground state, with core levels and field gradients, in VASP, 2 runs (167 to 168 atoms): 525 to 939 s each on 16 vCPUs (AMD EPYC).", "single points with a core hole in r²SCAN, then LAK, then HSE06, in VASP, 3 runs (167 atoms): 3,121 to 4,166 s each on 16 vCPUs (AMD EPYC).", "LAK ground state, with core levels and field gradients, in VASP (167 atoms): 1,042 s on 16 vCPUs (Intel Xeon).", "HSE06 ground state, with core levels and field gradients, in VASP (167 atoms): 2,989 s on 16 vCPUs (Intel Xeon)."]}